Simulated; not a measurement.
{"formula": "K2CO3", "space_group": "C2/c", "property": "point defect", "of": {"defect": "Ag on K's site", "site": ["K", "4e", 0, 0.3344, 0.25]}, "method": {"name": "r²SCAN supercell at one k-point, searched from several starting structures in PBEsol, corrected for its size, and set against HSE06's band edges", "program": "VASP 6.6.1, with our DFT code for the band edges and the permittivity, and pydefect 0.10.1 for the correction", "known_error": "This sort of defect wasn't checked systematically, but donors' levels deeper than 0.1 eV were 0.4 eV from measured ones on average, and anion vacancies' 0.6 eV, and localised holes were up to 0.8 eV too deep; formation energies were 0.5 eV off for Schottky and Frenkel pairs, nearly all in halides, and a like calculation of neutral oxygen vacancies was 0.8 eV off."}, "notes": ["Where Ag has a partly filled d or f shell, its levels are less sure, since r²SCAN misplaces such a shell.", "An electron that might trap itself beside it wasn't sought. Only the nearest neighbours are listed, so longer bonds may be left out. HSE06 often makes so wide a gap too narrow, by a few tenths of an eV or, in the widest, by over 2 eV, so levels may lie further from one edge or both than is given, and one just inside the true gap may be missed. The edges' error also passes into the formation energies of charged states, and of those with a shallow or localised carrier.", "The remaining notes are on the crystal's structure and ground state.", "The gap in r²SCAN is typically 20 to 30% too narrow, by our tests."], "caution": "Some of these results are doubtful; see the notes after them.", "values": {"host_band_gap_eV": 5.79, "stable_charges": [1, 0, -2], "transition_levels": [{"charges": "+1/0", "above_valence_band_eV": 1.61, "below_conduction_band_eV": 4.19, "kind": "hole localised at the defect"}, {"charges": "0/-2", "above_valence_band_eV": 4.2, "below_conduction_band_eV": 1.59}], "formation_energy_with_fermi_level_at_valence_band_top_eV": {"+1": -1.12, "0": 0.49, "-1": 4.81, "-2": 8.89}, "formation_energy_with_fermi_level_in_mid_gap_eV": 0.49, "growth_for_these_energies": {"favours_the_defect": "most", "chemical_potentials_from_elements_at_0_K_eV": {"Ag": 0.0, "K": -2.93}, "in_equilibrium_with": ["solid KAgCO₃ from the Materials Project"]}, "unpaired_electrons": {"+1": 1, "0": 0, "-2": 0}, "capture_of_a_carrier": {"charge_before": -2, "captures": "hole", "zero_phonon_line_eV": 4.08, "relaxation_energy_eV": 1.17, "mean_phonon_energy_meV": 34, "huang_rhys_factor": 34.8, "classical_barrier_to_nonradiative_capture_eV": 1.82, "emission_peak_if_radiative_eV": 2.91, "emission_width_at_300_K_eV": 0.62}}, "structure": {"cell": {"a": 5.592, "b": 10.033, "c": 6.752, "beta": 100.83}, "sites": [["K", "4a", 0, 0, 0], ["K", "4e", 0, 0.3344, 0.25], ["C", "4e", 0, 0.6681, 0.25], ["O", "4e", 0, 0.7969, 0.25], ["O", "8f", 0.1719, 0.3959, 0.6872]], "relaxed_in": "r²SCAN", "starting_structure": "a calculated one from the Materials Project"}, "ground_state": {"method": "r²SCAN", "program": "our DFT code", "energy_above_hull_meV_per_atom": 0, "magnetic_order": "none"}, "notes_on_the_results": {"notes": ["Charges from +2 to −2 were calculated, in a supercell of 60 atoms whose images lie 9.5 Å apart. There, at one mean-value k-point, away from Γ, VASP relaxed 18 defect structures with PBEsol, and then, with r²SCAN, the best at each charge that the defect held. A relaxation stops, often at its first step in the second functional, once it is predicted to gain under 4 meV more in the first or 8 meV in the second, and that gain is counted. One that runs out of steps may have up to 50 meV left. The size correction (after Kumagai and Oba) uses a static permittivity of 5.9 to 7.9 by axis. Of two sites it is on the one that is lowest at a charge of 0, by 0.22 eV in PBEsol. Its other charges were started only there, and on another site its levels may differ.", "Aligned by the mean electrostatic potential, HSE06's valence-band top lies 0.89 eV below r²SCAN's, and its conduction-band bottom 0.31 eV above r²SCAN's, whose gap is 4.60 eV with the supercell's settings. Unless it is said below, a deep level stays put while those edges move, so its depth changes by that edge's shift.", "At the level (+1/0) the hole is localised on a single Ag (one with 2 O neighbours). Its energy is taken from the orbital that it empties, in the distorted cell with that orbital filled, since r²SCAN would spread it out, and moves with the valence-band top from r²SCAN to HSE06. The level (0/−2) takes more than one electron at once (negative U), and there the charge −1 lies 0.12 eV higher.", "At a charge of 0, it has 4 O at 2.13 to 3.08 Å, 3 C at 2.98 to 3.46 Å and 2 K at 3.36 Å, where K had 8 O at 2.82 to 2.99 Å, 5 C at 3.26 to 3.38 Å and 2 K at 3.41 Å (of which 2 C are now 3.58 to 3.73 Å away and 4 O are now 3.27 to 3.45 Å away), and lies 0.4 Å off the site, and 2 O atoms have moved 0.7 to 0.8 Å towards the defect's site. At a charge of −2, it has 6 K at 3.20 to 3.67 Å, 10 O at 3.24 to 3.83 Å and 5 C at 3.42 to 3.82 Å, where K had 10 O at 2.82 to 3.62 Å, 5 C at 3.26 to 3.38 Å and 2 K at 3.41 Å, and 2 O atoms have moved 1.0 Å away from the defect's site. At a charge of +1 the defect has the localised hole. 62% of its orbital is on one Ag, with 31% in all on four O nearby. The Ag's 2 bonds to O, of 2.14 Å, lengthen by between 0.02 and 0.09 Å. Farther out, two O at 3.08 to 3.29 Å move most, by 0.87 to 1.09 Å inwards.", "At a charge of −2 the defect can capture a hole from the valence-band top, which frees 4.08 eV. The atoms then move, by 7.0 amu^½ Å in mass-weighted distance, and give 1.17 eV to phonons, so the emission peaks at 2.91 eV. Of that relaxation, 0.54 eV is the correction for the cell's size, mostly for the ions' polarisation beyond it. The motion and its forces are only those within the cell. By the forces that set off that motion, the phonons' mean energy is 34 meV, and so the Huang–Rhys factor is 35. That makes the band 0.47 eV wide at half its height in the cold, and 0.62 eV at 300 K. The two states' parabolas cross 1.8 eV up, which is the classical barrier to capture without light. Any error in HSE06's gap passes into these energies. This capture is at the level (−1/−2), 4.08 eV above the valence-band top and 1.71 eV below the conduction-band bottom. That isn't among the levels above, since the state at a charge of −1 misses being stable by 0.12 eV where it comes nearest. In that state, with one unpaired electron and 62% of the atoms' spin on one Ag, it has 8 O at 2.79 to 3.34 Å, 2 C at 3.23 to 3.51 Å and 2 K at 3.25 to 3.35 Å, where K had 8 O at 2.82 to 2.99 Å, 5 C at 3.26 to 3.38 Å and 2 K at 3.41 Å (of which 3 C are now 3.47 to 3.60 Å away). Stiff modes rule the phonons' mean energy, so the Huang–Rhys factor is a lower bound. The hole is taken from its band's edge, though by this method it first traps itself in this crystal, by 0.92 eV, which would lower the zero-phonon line by as much. In our tests in GaN, this method's emission peaks were 0.15 to 0.9 eV too low.", "These further numbers aren't settled. A state at a charge of +2 isn't counted, since this method can't put a further, loosely held hole on the same footing as the trapped first one. If it is counted, then by r²SCAN's own states, at +2, +1, 0, −1 and −2, without the trapped one, (+2/+1) lies 0.13 eV above the valence-band top.", "By this method a hole also traps itself in the perfect crystal, by 0.92 eV, so no more than the rest of its depth binds it to the defect.", "O₂ is taken as no richer than at 1000 K and 1 bar, and all else is at 0 K. With the Fermi level less than 1.12 eV above the valence-band top, or less than 1.35 eV below the conduction-band bottom, its energy is below zero, so it would form until it had pushed the Fermi level back.", "Another form of this crystal is 2 meV per atom lower, so this one may be unstable to a distortion that this supercell can't hold."]}, "run_times": {"this_property": ["Our DFT code, r²SCAN single point (12 atoms, 48 k-points): 5 s on 4 vCPUs (AMD EPYC).", "Our DFT code, HSE06 single point with band energies (12 atoms, 30 k-points, bands at 1 k-point): 27 s on 16 vCPUs (AMD EPYC).", "Our DFT code, r²SCAN single point with band energies (12 atoms, 108 k-points, bands at 4 k-points): 6 s on 4 vCPUs (AMD EPYC).", "Our DFT code, r²SCAN DFPT Γ-point phonons, permittivity and Born charges with their ground state (12 atoms, 48 k-points, further k-points of its own for the field's response): 20 s on 16 vCPUs (AMD EPYC).", "pydefect, finite-size charge corrections, 25 runs: 2 to 4 s each on 4 vCPUs (AMD EPYC), summing to 65 s.", "Its runs, timed or not, include those on the perfect crystal, and any on an element, but not those behind its hull of competing phases."]}}